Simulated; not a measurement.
{"formula": "LiSi2N3", "space_group": "Cmc2_1", "property": "point defect", "of": {"defect": "interstitial H"}, "method": {"name": "DD-RSH-CAM supercell at one k-point, with the atoms held where r²SCAN left them after a search in PBEsol, and corrected for its size", "program": "VASP 6.6.1, with our DFT code for the band gap and the permittivities, and pydefect 0.10.1 for the correction", "known_error": "Hydrogen's levels were 0.13 eV from measured ones on average in eight semiconductors, though in wide gaps it came out deep where a shallow state is also seen."}, "notes": ["Charges from +1 to −1 were calculated, in a supercell of 96 atoms whose images lie 10.6 Å apart. There, at one mean-value k-point, away from Γ, VASP relaxed twelve defect structures with PBEsol, and then, with r²SCAN, the best at each charge that the defect held. A relaxation stops, often at its first step in the second functional, once it is predicted to gain under 4 meV more in the first or 8 meV in the second, and that gain is counted. One that runs out of steps may have up to 50 meV left. The size correction (after Kumagai and Oba) uses a static permittivity of 7.7 to 9.5 by axis.", "Only its likeliest places were calculated, so a lower one may have been missed. Only the nearest neighbours are listed, so longer bonds may be left out.", "The remaining notes are on the crystal's structure and ground state.", "The gap in r²SCAN is typically 20 to 30% too narrow, by our tests."], "values": {"host_band_gap_eV": 7.66, "stable_charges": [1, -1], "transition_levels": [{"charges": "+1/-1", "above_valence_band_eV": 4.63, "below_conduction_band_eV": 3.03}]}, "structure": {"cell": {"a": 9.206, "b": 5.286, "c": 4.778}, "sites": [["Li", "4a", 0, 0.159, 0], ["Si", "8b", 0.1658, 0.3366, 0.4875], ["N", "4a", 0, 0.2255, 0.5666], ["N", "8b", 0.1981, 0.3606, 0.126]], "relaxed_in": "r²SCAN", "starting_structure": "a calculated one from the Materials Project"}, "ground_state": {"method": "r²SCAN", "program": "our DFT code", "energy_above_hull_meV_per_atom": 0, "magnetic_order": "none"}, "notes_on_the_results": {"notes": ["VASP then ran DD-RSH-CAM on three of the defect's structures and on the perfect cell, with the atoms held. Those are the states that were stable in r²SCAN or might become so, and the hybrid hasn't tested any other charge. The valence-band top is the perfect cell's highest level, moved by r²SCAN's step from its k-point to the true top, and the gap of 7.7 eV is DD-RSH-CAM's by our DFT code. DD-RSH-CAM's share of exact exchange falls from 100% at short range to 25% at long range, which is the inverse of the crystal's electronic permittivity, and is half way between at 0.3 Å.", "As the Fermi level rises through the gap, the defect's charge goes from +1 to −1. (+1/−1) lies 4.63 eV above the valence-band top and 3.03 eV below the conduction-band bottom. It takes more than one electron at once (negative U), and there the charge 0 lies 1.32 eV higher.", "Counting from the valence-band top, the study from r²SCAN's energies, in HSE06's gap of 6.5 eV, has (+1/−1) at 3.85 eV. That puts (+1/−1) 2.65 eV below HSE06's conduction-band bottom.", "At a charge of +1, it has 1 N at 1.04 Å. At a charge of −1, it has 2 Si at 1.71 Å and 1 Li at 1.79 Å."]}, "run_times": {"this_property": ["Our DFT code, r²SCAN DFPT permittivity and Born charges with their ground state (12 atoms, 96 k-points, further k-points of its own for the field's response): 16 s on 4 vCPUs (Intel Xeon 6975P-C).", "Our DFT code, RPA@r²SCAN dielectric matrix at one q-point with its ground state (12 atoms, 6 k-points, 1,043 empty bands, 150 eV screening cutoff): 21 s on 16 vCPUs (Intel Xeon).", "Our DFT code, DD-RSH-CAM single point (12 atoms, 48 k-points): 19 s on 16 vCPUs (Intel Xeon).", "Our DFT code, DD-RSH-CAM's screened stand-in single point with band energies (12 atoms, 48 k-points, bands at 6 k-points): 48 s on 16 vCPUs (Intel Xeon).", "Our DFT code, r²SCAN single point (12 atoms, 96 k-points): 4 s on 4 vCPUs (Intel Xeon 6975P-C).", "Our DFT code, HSE06 single point with band energies (12 atoms, 48 k-points, bands at 6 k-points): 32 s on 16 vCPUs (AMD EPYC).", "Our DFT code, r²SCAN single point with band energies (12 atoms, 216 k-points, bands at 4 k-points): 13 s on 4 vCPUs (Intel Xeon).", "Our DFT code, r²SCAN DFPT Γ-point phonons, permittivity and Born charges with their ground state (12 atoms, 96 k-points, further k-points of its own for the field's response): 46 s on 4 vCPUs (Intel Xeon 6975P-C).", "pydefect, finite-size charge corrections, 14 runs: 2 to 4 s each on 4 vCPUs, summing to 32 s.", "Its runs, timed or not, include those on the perfect crystal, and the semilocal search for the defect's structures."]}}